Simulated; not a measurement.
{"formula": "Sr2YWO6", "space_group": "P2_1/c", "property": "electric field gradients and quadrupole couplings", "method": {"name": "r²SCAN+U (U = 3 eV on W)", "program": "dft", "known_error": "In our tests on 74 crystals, none a known magnet or with a U, 83 quadrupole couplings lay typically 10% from the measured ones, but small ones can be far off, and in four salts with nearly degenerate d orbitals Fe's Mössbauer splittings were mostly 1.6 to 3 times too large."}, "notes": ["The gradients are for atoms at rest. Vzz is the tensor's principal value of largest size. A coupling is the size of eQVzz/h, for the isotope's tabulated quadrupole moment Q (Stone, IAEA, INDC(NDS)-0833, 2021). A site's number counts its element's sites in the structure's order.", "Spin–orbit coupling is left out, which can move the gradients at and beside W. In our tests it moved some heavy elements' by next to nothing, and Bi's in Bi₂Se₃ by over half.", "We haven't compared a gradient at W with measurement, so the known error doesn't cover it.", "The gradients are those of the magnetic state, whose order, uneven filling of the orbitals or slight distortion can give a site a gradient or an asymmetry that the structure's symmetry forbids. Where it makes a site's atoms differ, the largest is given. An NQR line leaves out the hyperfine field of that order, which would split it.", "The remaining notes are on the crystal's structure and ground state.", "The gap in r²SCAN+U may be too narrow, but a U on Mo or W can also open a gap in a crystal that is really a metal.", "The magnetic orders were compared without spin–orbit coupling, which is strong on W, and can change which is lowest.", "r²SCAN+U can choose the wrong magnetic order, or give one to a crystal that really has none.", "A U can give moments to a compound with one d electron that really has none, as it does the metal SrVO₃, and VO₂, whose ions really pair."], "caution": "The crystal's structure or ground state is in some doubt; see the notes after the results.", "structure": {"cell": {"a": 5.788, "b": 5.832, "c": 10.154, "beta": 125.39}, "sites": [["Sr", "4e", 0.2478, 0.0379, 0.7524], ["Y", "2a", 0, 0, 0], ["W", "2d", 0.5, 0, 0.5], ["O", "4e", 0.1936, 0.1873, 0.4655], ["O", "4e", 0.2648, 0.7191, 0.4584], ["O", "4e", 0.3389, 0.0188, 0.2639]], "relaxed_in": "r²SCAN+U (U = 3 eV on W)", "starting_structure": "a calculated one from the Alexandria database"}, "values": {"sites": {"Sr": {"Vzz_1e21_V_per_m2": -4.92, "asymmetry": 0.49, "isotope": "87Sr", "quadrupole_coupling_size_MHz": 36.3, "highest_NQR_line_MHz": 5.93}, "Y": {"Vzz_1e21_V_per_m2": 4.7, "asymmetry": 0.31}, "W": {"Vzz_1e21_V_per_m2": 17.4, "asymmetry": 0.63}, "O1": {"Vzz_1e21_V_per_m2": -0.89, "asymmetry": 0.37, "Vzz_axis": "at 84° to its shortest bond (to W)", "isotope": "17O", "quadrupole_coupling_size_MHz": 0.549, "highest_NQR_line_MHz": 0.161}, "O2": {"Vzz_1e21_V_per_m2": -2.56, "asymmetry": 0.71, "Vzz_axis": "at 85° to its shortest bond (to W)", "isotope": "17O", "quadrupole_coupling_size_MHz": 1.58, "highest_NQR_line_MHz": 0.44}, "O3": {"Vzz_1e21_V_per_m2": 2.32, "asymmetry": 0.8, "Vzz_axis": "towards a neighbouring W", "isotope": "17O", "quadrupole_coupling_size_MHz": 1.44, "highest_NQR_line_MHz": 0.393}}}, "ground_state": {"method": "r²SCAN+U", "program": "dft", "energy_above_hull_meV_per_atom": 14, "magnetic_order": "ferromagnetic", "kind_of_order_is_decided_in_this_method": false}, "notes_on_the_results": {"notes": ["By Löwdin's projections, O1's p orbital along the axis of Vzz holds 1.68 electrons, and the two across it 1.65 each on average; O2's p orbital along the axis of Vzz holds 1.72 electrons, and the two across it 1.65 each on average; O3's p orbital along the axis of Vzz holds 1.62 electrons, and the two across it 1.69 each on average. These counts move charge from anions to cations, so they compare only between sites with like neighbours, and to about 0.03 electron. In our tests an imbalance of under 0.2 electron followed the gradient poorly.", "The remaining notes are on the crystal's structure and ground state.", "The lowest calculated mixture of competing phases rests on the fitted energy of W, with which that metal's compounds are usually off by 0.1 eV for each of its atoms, and seldom by over 0.3. Alloys and other metal-rich compounds of W are left out in r²SCAN+U, and one of them might lower the mixture.", "The magnetic order is undecided, since the lowest states are too close to rank with confidence.", "The gap depends on the order: in r²SCAN+U and on the same k-points, another state, with opposed spins and no net moment, has a gap that is 0.26 eV wider.", "The electrons with a U may settle in several states, and this is the lowest that a search found in this cell."]}, "run_times": {"this_property": ["r²SCAN+U single point with electric field gradients (20 atoms, 192 k-points, spin-polarised): 35 s on 16 vCPUs (AMD EPYC).", "r²SCAN+U single point (20 atoms, 192 k-points, spin-polarised): 46 s on 16 vCPUs (AMD EPYC).", "Together these used 22 vCPU-minutes."]}}